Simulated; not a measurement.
{"formula": "Cu2MgSiS4", "space_group": "Pmn2_1", "property": "pair of antisites", "of": {"defect": "Cu and Mg on each other's sites", "charge": 0}, "method": {"name": "r²SCAN supercell, relaxed in a fixed cell", "program": "dft", "known_error": "It wasn't checked against measurement; in seven tests a larger cell changed it by up to 0.34 eV, and may change it by more where the two atoms aren't neighbours or leave their sites."}, "notes": ["Two nearby atoms of unlike elements, from among Cu, Mg and Si, were exchanged in a supercell of 64 atoms that repeats every 11.7 Å, and all atoms were relaxed in the fixed cell.", "Only the neutral defect was calculated, though in a crystal with a gap a charged one may cost less.", "The remaining notes are on the crystal's structure and ground state.", "r²SCAN puts Cu's and Ag's filled d levels too high, so such a compound's gap is typically 0.6 to 1.1 eV too narrow, and can close."], "structure": {"cell": {"a": 7.543, "b": 6.406, "c": 6.17}, "sites": [["Cu", "4b", 0.2479, 0.1766, 0], ["Mg", "2a", 0, 0.3439, 0.4897], ["Si", "2a", 0, 0.678, 0.9919], ["S", "2a", 0, 0.3587, 0.889], ["S", "2a", 0, 0.6953, 0.3389], ["S", "4b", 0.2284, 0.8379, 0.8691]], "relaxed_in": "r²SCAN", "starting_structure": "a measured one from the Crystallography Open Database"}, "values": {"energy_to_exchange_two_nearby_atoms_eV": 0.35}, "ground_state": {"method": "r²SCAN", "program": "dft", "energy_above_hull_meV_per_atom": 2, "magnetic_order": "none"}, "notes_on_the_results": {"notes": ["The cheapest pair is Cu–Mg (3.61 Å), whose exchange takes 0.35 eV.", "The mean distance to the atoms that were nearest to each site goes from 2.30 to 2.43 Å with Mg on Cu's site (4 S) and from 2.46 to 2.33 Å with Cu on Mg's site (4 S).", "The crystal's gap in r²SCAN is 2.22 eV, and the swap leaves no level deep in it, and no free electrons or holes.", "A learned potential (PET-OMat) gave DFT its first guesses, and found no other low minimum by pushing the atoms around this pair, leaving aside any in which it goes back. Also relaxed: Cu–Mg (3.71 Å), 0.04 eV higher; Cu–Mg (3.84 Å), 0.04 eV higher; Cu–Mg (3.82 Å), 0.06 eV higher. Further pairs were relaxed only with that potential, which puts Mg–Si (3.77 Å), Mg–Si (3.74 Å), Cu–Si (3.78 Å) and 2 more higher, though it can misrank them."]}, "run_times": {"this_property": ["The learned potential PET-OMat, relaxations of a supercell with an antisite pair (64 atoms, 9 defect positions): 37 s on 16 vCPUs (AMD EPYC).", "r²SCAN relaxation in a fixed cell, 5 runs (64 atoms, 8 k-points): from 26 s (4 steps) to 52 s (5 steps) on 16 vCPUs (AMD EPYC), summing to 2.8 min.", "r²SCAN single point, 12 runs (64 atoms): from 29 s (16 k-points) to 46 s (8 k-points, spin-polarised) on 16 vCPUs (AMD EPYC), summing to 7.7 min.", "r²SCAN single point, 2 runs (16 atoms): 12 s (32 k-points) and 16 s (64 k-points) on 4 vCPUs (AMD EPYC).", "Together these used 3.0 vCPU-hours.", "Its runs, timed or not, include those on the perfect crystal."]}}